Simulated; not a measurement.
{"material": "P-6m2 WC(10-10) on Pnma SrRuO₃(010)", "family": "joints between two conductors", "design": {"substrate": "SrRuO3", "film": "WC", "fit": 1}, "method": "One abrupt interface between two stoichiometric slabs in vacuum, at 0 K, with the film strained to the substrate. Indices are on the axes of each space group's standard setting. Each crystal was relaxed beforehand in r²SCAN+rVV10 in VASP. The learned potential PET-MAD ranked its faces and endings, and with D3 chose the arrangement, and but for magnetic metals and some other magnets set the film's thinning and inner displacements and each slab's far face, which DFT holds as they are. r²SCAN+rVV10 in our DFT code (PAW, 480 eV, dipole correction) relaxed up to 6 Å on each side of the interface, and the same atoms of each slab alone, for up to three pairs of endings. The values are those of the pair with the highest work of separation less the cost of its two cuts, which is the potential's less what the bare slabs gain in DFT.", "check_against_measurements": {"summary": "The works were compared with published values for 30 pairs. The 6 pairs of solid elements, whose values rest on estimated surface energies, were 0.27 J/m² off (root mean square), but the 24 of a metal on a carbide, nitride or boride, mostly measured as liquid drops and then raised by 28% (the median by which the solid metals' calculated surface energies exceed their liquids' measured surface tensions), were 1.3 J/m² too high on average, and their differences hardly beat predicting none (1.15 against 1.26 J/m²). The work functions of 41 faces, nearly all of elements, were 0.31 eV off, and 0.11 eV too low on average. Works between other compounds, and the distance, are unchecked. About a fifth of the library was added after this comparison: most of its magnets, ordered alloys and semimetals, every crystal of over 24 atoms, and those with Pr, Nd or a noble gas.", "properties": {"work of separation": {"bar": "missed, with an error in a change of 1.18 J/m², against a bar of 0.45 and 1.44 for predicting no change", "least_change_taken_as_resolved": "1.45 J/m²"}, "contact potential": {"bar": "missed, with an error in a change of 0.41 eV, against a bar of 0.30 and 0.82 for predicting no change", "least_change_taken_as_resolved": "0.45 eV"}}}, "warnings": ["Nothing tests how far the two crystals would react in time, or whether this interface could be grown. Other faces, endings or oxygen contents can give very different values."], "substrate": {"formula": "SrRuO3", "space_group": "Pnma", "lattice_lengths_A": [5.531, 7.848, 5.568], "face": "(010)", "cells_in_the_ending": 1, "outer_planes_before_relaxing": "Ru₂O₂, O₂ at 0.5 Å, Sr₂O₂ at 2.2 Å", "on_the_relaxed_bare_face": "each element's outermost atom lies at a depth of 0.0 Å for O, 0.3 Å for Ru and 2.1 Å for Sr", "bare_work_function_eV": 4.78}, "film": {"formula": "WC", "space_group": "P-6m2", "lattice_lengths_A": [2.905, 2.905, 2.833], "face": "(10-10)", "cells_in_the_ending": 1, "outer_planes_before_relaxing": "C, W at 0.8 Å, C at 2.5 Å", "on_the_relaxed_bare_face": "each element's outermost atom lies at a depth of 0.0 Å for C and 0.7 Å for W", "note": "The lattice lengths are the unstrained crystal's, and the bare levels the strained film's.", "bare_work_function_eV": 5.65}, "fit": "4 cells of WC(10-10) on 1 of SrRuO₃(010), with [0001] along [100], in 30.8 Å² and 70 atoms; the film is strained by −2.4% and −4.2% in the plane and +1.9% along its normal", "values": {"work_of_separation_J_per_m2": 2.65, "shortest_distance_across_A": 1.99, "contact_potential_eV": 0.87}, "standard_errors": {}, "definitions": {"work_of_separation_J_per_m2": "The energy to part the interface into two relaxed slabs, with the film still strained.", "shortest_distance_across_A": "The shortest distance between an atom of the substrate and one of the film.", "contact_potential_eV": "The film's work function less the substrate's, on the bare faces that join."}, "search": ["the learned potential PET-MAD, with D3's dispersion, relaxed 32 placings of 2 pairs of endings, and has a work of separation of 2.16 J/m² for this one", "SrRuO₃ ends, before relaxing and in one cell of its face, in Ru₂O₂, O₂ at 0.5 Å, Sr₂O₂ at 2.2 Å", "WC ends, before relaxing and in one cell of its face, in C, W at 0.8 Å, C at 2.5 Å", "in the search, ferromagnetic SrRuO₃ kept its bulk's structure throughout"], "other_endings": ["in the same DFT with SrRuO₃ ending in Sr₂O₂, Ru₂O₂ at 1.8 Å, O₂ at 2.2 Å, which ranks 1.33 J/m² behind: contact potential +3.57 eV and work of separation 1.27 J/m², with a bare work function of 2.08 eV for SrRuO₃ and C–Sr nearest across (its joined cell's furthest atom, of C, moved 0.15 Å)"], "bonding": "shortest distance across 1.99 Å (C–Ru, the film's atom first); contacts within 1.17 times their covalent radii and 0.7 Å of both atoms' shortest: C–Ru 6.5 per nm² at 1.99 Å, W–O 6.5 per nm² at 2.38 Å", "structure": {"cell_A": [[5.532, 0.0, 0.0], [0.0, 5.568, 0.0], [0.0, 0.0, 35.84]], "symbols": "Sr Sr O O O O Ru Ru O O Sr Sr O O O O Ru Ru O O Sr Sr O O O O Ru Ru O O W C W C W C W C W C W C W C W C W C W C W C W C W C W C W C W C W C W C W C W C", "substrate_atoms": 30, "positions_from_the_learned_potential_A": [[5.41, 2.77, 6.54], [2.64, 0.02, 6.54], [2.79, 3.09, 6.54], [0.02, 5.26, 6.54], [3.99, 1.23, 8.28], [1.22, 1.55, 8.28], [0.0, 0.0, 8.5], [2.77, 2.78, 8.5], [1.54, 4.34, 8.73], [4.31, 4.01, 8.73], [0.12, 2.8, 10.47], [2.89, 5.55, 10.47], [2.75, 2.48, 10.47], [5.51, 0.31, 10.47], [4.31, 4.01, 12.2], [1.54, 4.34, 12.2], [2.77, 2.78, 12.43], [0.0, 0.0, 12.43], [1.22, 1.55, 12.65], [3.99, 1.23, 12.65], [5.41, 2.77, 14.39], [2.64, 0.02, 14.39], [2.79, 3.09, 14.39], [0.02, 5.26, 14.39], [3.99, 1.23, 16.13], [1.22, 1.55, 16.13], [0.0, 0.0, 16.35], [2.77, 2.78, 16.35], [1.54, 4.34, 16.58], [4.31, 4.01, 16.58], [4.24, 4.17, 29.3], [0.09, 2.78, 28.5], [4.25, 2.78, 26.8], [0.09, 4.17, 25.92], [4.25, 4.17, 24.23], [0.1, 2.78, 23.36], [4.25, 2.79, 21.65], [0.1, 4.17, 20.75], [4.25, 4.17, 19.0], [0.1, 2.74, 18.46], [4.24, 1.38, 29.3], [0.09, 5.56, 28.5], [4.25, 5.56, 26.8], [0.09, 1.39, 25.92], [4.25, 1.39, 24.23], [0.1, 5.56, 23.36], [4.25, 5.55, 21.66], [0.1, 1.38, 20.82], [4.26, 1.39, 19.13], [0.09, 0.04, 18.34], [1.48, 4.17, 29.3], [2.86, 2.78, 28.5], [1.48, 2.78, 26.8], [2.86, 4.17, 25.92], [1.48, 4.17, 24.23], [2.86, 2.78, 23.36], [1.48, 2.79, 21.65], [2.86, 4.17, 20.75], [1.48, 4.17, 19.01], [2.86, 2.73, 18.34], [1.48, 1.38, 29.3], [2.86, 5.56, 28.5], [1.48, 5.56, 26.8], [2.86, 1.39, 25.92], [1.48, 1.39, 24.23], [2.86, 5.56, 23.36], [1.48, 5.55, 21.65], [2.86, 1.39, 20.82], [1.49, 1.38, 19.13], [2.87, 0.03, 18.46]], "relaxed_positions_A": [[5.41, 2.77, 6.54], [2.64, 0.02, 6.54], [2.79, 3.09, 6.54], [0.02, 5.26, 6.54], [3.99, 1.23, 8.28], [1.22, 1.55, 8.28], [0.0, 0.0, 8.5], [2.77, 2.78, 8.5], [1.54, 4.34, 8.73], [4.31, 4.01, 8.73], [0.12, 2.8, 10.47], [2.89, 5.55, 10.47], [2.75, 2.48, 10.47], [5.51, 0.31, 10.47], [4.31, 4.02, 12.16], [1.55, 4.33, 12.16], [2.77, 2.79, 12.42], [0.01, -0.01, 12.42], [1.22, 1.56, 12.65], [3.98, 1.23, 12.65], [5.44, 2.76, 14.43], [2.68, 0.02, 14.43], [2.78, 3.11, 14.32], [0.02, 5.23, 14.32], [4.08, 1.33, 16.06], [1.32, 1.45, 16.06], [0.01, 0.02, 16.38], [2.78, 2.75, 16.38], [1.49, 4.25, 16.68], [4.26, 4.09, 16.68], [4.23, 4.17, 29.32], [0.08, 2.77, 28.52], [4.23, 2.78, 26.83], [0.08, 4.17, 25.95], [4.23, 4.17, 24.25], [0.08, 2.78, 23.38], [4.23, 2.79, 21.69], [0.08, 4.17, 20.79], [4.23, 4.17, 19.05], [0.08, 2.74, 18.5], [4.23, 1.38, 29.32], [0.08, 5.56, 28.52], [4.23, 5.56, 26.83], [0.08, 1.38, 25.95], [4.23, 1.39, 24.25], [0.08, 5.56, 23.38], [4.23, 5.55, 21.69], [0.08, 1.38, 20.85], [4.23, 1.39, 19.17], [0.07, 0.04, 18.37], [1.46, 4.17, 29.32], [2.84, 2.77, 28.52], [1.46, 2.78, 26.83], [2.84, 4.17, 25.95], [1.46, 4.17, 24.25], [2.85, 2.78, 23.38], [1.46, 2.79, 21.69], [2.85, 4.17, 20.79], [1.46, 4.17, 19.05], [2.84, 2.73, 18.37], [1.46, 1.38, 29.32], [2.84, 5.56, 28.52], [1.46, 5.56, 26.83], [2.84, 1.38, 25.95], [1.46, 1.39, 24.25], [2.85, 5.56, 23.38], [1.46, 5.55, 21.69], [2.85, 1.39, 20.85], [1.46, 1.38, 19.17], [2.85, 0.04, 18.51]], "largest_force_eV_per_A": 0.059}, "run_times": ["structure search with the learned potential PET-MAD and D3 (70 atoms): 161 s on 16 vCPUs (AMD EPYC).", "r²SCAN+rVV10 relaxation of a slab in our DFT code, 5 runs (30 to 70 atoms): 49 to 980 s each on 16 vCPUs (AMD EPYC, Intel Xeon).", "r²SCAN+rVV10 single point of a slab in our DFT code, 5 runs (30 to 70 atoms): 33 to 289 s each on 16 vCPUs (AMD EPYC, Intel Xeon)."]}